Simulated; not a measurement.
{"formula": "Sc4AuC2S", "space_group": "P-6m2", "property": "electric field gradients and quadrupole couplings", "method": {"name": "r²SCAN", "program": "dft", "known_error": "These runs use the DFT code's usual PAW data, as the ground state did."}, "notes": ["The gradients are for atoms at rest. Vzz is the tensor's principal value of largest size. A coupling is the size of eQVzz/h, for the isotope's tabulated quadrupole moment Q (Stone, IAEA, INDC(NDS)-0833, 2021). A site's number counts its element's sites in the structure's order.", "Spin–orbit coupling is left out, which can move the gradients at and beside Au. In our tests it moved some heavy elements' by next to nothing, and Bi's in Bi₂Se₃ by over half.", "The gradients are those of the magnetic state, whose order, uneven filling of the orbitals or slight distortion can give a site a gradient or an asymmetry that the structure's symmetry forbids. Where it makes a site's atoms differ, the largest is given. An NQR line leaves out the hyperfine field of that order, which would split it."], "caution": "Some of these results are doubtful; see the notes after them.", "values": {"sites": {"Sc1": {"Vzz_1e21_V_per_m2": -0.04}, "Sc2": {"Vzz_1e21_V_per_m2": 2.09, "asymmetry": 0.0, "isotope": "45Sc", "quadrupole_coupling_size_MHz": 11.1, "highest_NQR_line_MHz": 2.38}, "Au": {"Vzz_1e21_V_per_m2": 3.64, "asymmetry": 0.0, "Vzz_axis": "along c", "isotope": "197Au", "quadrupole_coupling_size_MHz": 48.1, "highest_NQR_line_MHz": 24.1}, "C": {"Vzz_1e21_V_per_m2": 0.54, "asymmetry": 0.0}, "S": {"Vzz_1e21_V_per_m2": 2.24, "asymmetry": 0.0, "isotope": "33S", "quadrupole_coupling_size_MHz": 3.77, "highest_NQR_line_MHz": 1.88}}}, "structure": {"cell": {"a": 3.428, "c": 12.628}, "sites": [["Sc", "2g", 0, 0, 0.3609], ["Sc", "2h", "1/3", "2/3", 0.1694], ["Au", "1a", 0, 0, 0], ["C", "2i", "2/3", "1/3", 0.2626], ["S", "1d", "1/3", "2/3", 0.5]], "relaxed_in": "r²SCAN", "starting_structure": "a calculated one from the Open Quantum Materials Database"}, "ground_state": {"method": "r²SCAN", "program": "dft", "energy_above_hull_meV_per_atom": 19, "magnetic_order": "ferromagnetic", "kind_of_order_is_decided_in_this_method": false}, "notes_on_the_results": {"notes": ["At Au, a coarser mesh of k-points changes the gradient by 8%.", "By Löwdin's projections in the DFT code, Au's d orbitals hold 9.70 electrons, and dxy + dx²−y² − (dxz + dyz)/2 − dz² is +0.04, with z along the axis of Vzz. These counts move charge from anions to cations, so they compare only between sites with like neighbours, and to about 0.03 electron. A positive imbalance makes Vzz more positive, but uneven p orbitals, which aren't counted, often outweigh it.", "The gradient at Au is less sure than the known error says. Those of linear gold(I) were 11 to 38% too small, and those of square-planar gold(III) up to 1.9 mm/s off, most of all where the measured one is near zero.", "At Sc1, Sc2, C and S, a coarser mesh of k-points may change the gradient by up to a quarter, or by 0.04 × 10²¹ V/m² where it is small.", "At Sc1 the asymmetry comes out as 0.00, and 45Sc's coupling and highest NQR line as 0.197 and 0.042 MHz. Only Vzz is given as a value, and it shows only that the gradient is near zero, since in a metal so small a one may be mostly the k-mesh's noise.", "The remaining notes are on the crystal's structure and ground state.", "The magnetic order is undecided, since a rougher run with opposed spins, which are slight within the atomic spheres, ended near or below parallel spins and wasn't followed up. DFT often gives a metal weak moments that the real one lacks, so this one's may not be real."]}, "run_times": {"this_property": ["r²SCAN single point with electric field gradients (8 atoms, 4,032 k-points, spin-polarised): 3.8 min on 4 vCPUs (Intel Xeon).", "r²SCAN single point with electric field gradients on a coarser k-mesh as a check (8 atoms, 1,805 k-points, spin-polarised): 2.0 min on 4 vCPUs (Intel Xeon).", "r²SCAN single point (8 atoms, 900 k-points, spin-polarised): 79 s on 4 vCPUs (AMD EPYC).", "Together these used 28 vCPU-minutes."]}}